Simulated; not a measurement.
{"step": "cyclo[C(CH2CH3)(SiI3)CHCHCHCH]* → cyclo[C(CH2CH3)(SiI2)CHCHCHCH]* + I*", "face": "NiSi(010)", "about": "Part of a network of reactions for the thermal atomic layer deposition of NiSi on itself. The slab was cut from the crystal at rev-vdW-DF2's lattice (a = 5.156, b = 3.364, c = 5.600 Å), and is 6.7 Å thick, with its lowest 40% of atoms held and Ni and Si outermost. In rev-vdW-DF2 its surface energy is 16% above that of the lowest face that was tried, (111), at chemical potentials midway between those of the film's equilibria with its two neighbouring solids. In rev-vdW-DF2's tests of this slab with Cl, CO and an adatom, a finer k-mesh than the energies' moved an energy of adsorption by up to 0.01 eV (0.9%), a wider cell (where the site was the same) by 0.05 eV (3.9%), and more held layers by 0.03 eV (2.3%), where the percentages are of those energies' mean size. Large adsorbates in the wide cell also shift the top atoms sideways, by up to 0.5 Å, which those tests don't cover. ", "method": "Plane-wave PAW DFT in our DFT code. rev-vdW-DF2 made the structures and vibrations, from starts that learned potentials proposed, and r²SCAN+rVV10, optB88-vdW and RPBE are single points on those structures. optB88-vdW is close kin to rev-vdW-DF2, so their agreement shows little, and RPBE has no dispersion, so it binds large fragments too weakly. A star marks what is adsorbed. Each fragment is alone in its cell on a clean face, where a film that grows is crowded and rough. Energies are electronic, with no zero-point energy unless they say so. The slab is Ni60Si60, with its lowest 48 atoms held, in a cell of 1.73 nm² by 25 Å, with a dipole correction. Its k-mesh is 2×2 shifted for structures and 3×3 shifted for energies, which are extrapolated from a Gaussian smearing of 0.2 eV. Each energy had a search for lower electronic states. rev-vdW-DF2's also tested for a magnet, and the other methods have spin only where it found one. Wavenumbers are with the slab held still, so by the reduced mass the stretch of a bond to one of its atoms is too low, by up to about half where that atom is much the lighter. Reactants and products are each at their lowest found, and apart, from runs that aren't among those timed here. For a metal complex that any cycle doses, a whole silane, H2, O2, O3 and N2O, that is only among the forms in which it lands from the gas. Free molecules and solids were relaxed in rev-vdW-DF2 too, in cells and meshes of their own, and each method has one cutoff for them and the slab. Atoms count as bonded within 1.22 times the sum of their covalent radii plus 0.1 Å, and hollows of different stacking aren't told apart.", "search": "The learned potential PET-MAD began 18 scans and 40 guesses with the bonds half made, and refined the lowest, which it also tried at 24 other places. Another learned potential climbed from 32 copies of the lowest tops. DFT tried 5 of the lowest paths, and a lower one may exist. Moves between sites and conformers are taken to be faster than the step. One calculator jumped between all these structures, which is the likely cause of any warning on its trajectory's energy.", "known_errors": ["Against 15 barriers of small molecules on Ru, Rh, Ir and NiAl, derived from measurements (three are those of functionals that match molecular beams, one of them RPBE), the mean absolute error was 0.41 eV (46% of the mean size) in rev-vdW-DF2, 0.50 (55%) in r²SCAN+rVV10, 0.35 (39%) in optB88-vdW and 0.16 (18%) in RPBE. On average rev-vdW-DF2 put the 7 from the gas 0.56 eV (77%) too low, the 5 splittings on the surface 0.29 eV (31%) too low and the 3 recombinations 0.28 eV (22%) too high. In rev-vdW-DF2, 29 differences between them of over 0.2 eV (0.87 on average) were 58% off, and 86% had the right sign. So rev-vdW-DF2 missed our pass mark (0.2 eV and 25%, with differences under 50% off and 85% right in sign). RPBE met it. Trends between faces are barely tested. No measured case had a halogen, a precursor or a large ligand, or was on Mo or a silicide.", "A random 162 steps were searched again on PET-MAD alone, about three times as hard and from another seed. In rev-vdW-DF2 its top was over 0.1 eV lower (about 14% of a typical barrier) in 24, and that much higher in 11. Only 10 of the lower ones were converged saddles that lead to the products, and those were at most 0.5 eV lower.", "As a test of the program alone, VASP made r²SCAN+rVV10 single points on the same structures for 1099 steps of smaller fragments without spin. Its barriers differed from our DFT code's by a mean 0.004 eV (0.6% of their mean size), and by at most 0.03."], "outcome": "The top is a saddle that was converged on DFT's forces, with a negative curvature along its mode. DFT relaxations from its two sides gave the structures before and after it. Those could stop at 0.05 eV/Å, so either may be a shelf and no true minimum.", "top_above_the_reactants_eV": {"rev-vdW-DF2": 0.49, "r²SCAN+rVV10": 0.73, "optB88-vdW": 0.48}, "top_above_the_free_molecule_eV": {"rev-vdW-DF2": -1.68, "r²SCAN+rVV10": -1.8, "optB88-vdW": -1.69, "signs": "agree"}, "reaction_energy_eV": {"rev-vdW-DF2": -2.0, "r²SCAN+rVV10": -2.17, "optB88-vdW": -1.82, "RPBE": -1.33, "range": "0.84 eV, 46% of their mean size (0.35 eV without RPBE)", "signs": "agree"}, "rates": {"about": "By transition-state theory, at kT/h over the highest in free energy of the top and the two sides, with no tunnelling, diffusion or count of equivalent paths. Where two fragments meet, a constant is per site, and is to be multiplied by both coverages. The adsorbate's atoms vibrate harmonically on a rigid slab, with imaginary modes and those under 50 cm⁻¹ raised to that, which understates the entropy of what is loosely bound.", "°C": [200, 300, 400], "forward": {"rev-vdW-DF2_zero_point_change_to_the_top_eV": -0.03, "rev-vdW-DF2_prefactor_over_the_top_at_300_°C_per_s": "2.6e+13", "log10_rate_constant_per_s": {"rev-vdW-DF2": [8.4, 9.4, 10.0], "r²SCAN+rVV10": [5.9, 7.3, 8.3], "optB88-vdW": [8.6, 9.5, 10.1], "RPBE": [10.5, 11.1, 11.5], "range": [4.6, 3.8, 3.2], "range_without_RPBE": [2.7, 2.2, 1.8]}}, "backward": {"rev-vdW-DF2_zero_point_change_to_the_top_eV": -0.03, "rev-vdW-DF2_prefactor_over_the_top_at_300_°C_per_s": "9.8e+12", "log10_rate_constant_per_s": {"rev-vdW-DF2": [-13.3, -8.7, -5.4], "r²SCAN+rVV10": [-17.6, -12.2, -8.5], "optB88-vdW": [-11.2, -7.0, -4.0], "RPBE": [-4.1, -1.1, 1.1], "range": [13.5, 11.1, 9.6], "range_without_RPBE": [6.4, 5.2, 4.5]}}, "from_the_gas": {"about": "Of an ideal gas that is trapped at every collision, and then either leaves or takes this step, on 15 sites a nm².", "collisions_per_site_and_s_at_10_Pa": [3600.0, 3300.0, 3000.0], "log10_chance_per_collision": {"rev-vdW-DF2": [0.0, 0.0, 0.0], "r²SCAN+rVV10": [0.0, 0.0, 0.0], "optB88-vdW": [0.0, 0.0, 0.0], "RPBE": [-6.7, -6.7, -6.7], "range": [6.7, 6.7, 6.7], "range_without_RPBE": [0.0, 0.0, 0.0]}}}, "in_rev-vdW-DF2": {"apart": {"cyclo[C(CH2CH3)(SiI3)CHCHCHCH]*": "C to 1 Si (×2); C to 1 Ni (×2)", "cyclo[C(CH2CH3)(SiI2)CHCHCHCH]*": "Si to 2 Ni and 1 Si; I to 1 Ni; C to 1 Ni (×2); C to 1 Si (×2)", "I*": "I to 1 Ni and 2 Si"}, "along_the_path": {"before": {"eV_against_the_top_on_the_structures_mesh": -0.22, "parting_Si9–I11_Å": 2.53, "bonded": "I to 1 Ni; C to 1 Si (×2)"}, "top": {"eV_against_the_top_on_the_structures_mesh": 0.0, "parting_Si9–I11_Å": 3.17, "bonded": "I to 1 Ni; I to 2 Si; C to 1 Si (×2)"}, "after": {"eV_against_the_top_on_the_structures_mesh": -0.41, "parting_Si9–I11_Å": 4.58, "bonded": "I to 2 Ni; I to 1 Si; C to 1 Si (×2); C to 1 Ni (×2)"}}, "at_the_top": {"bonds_to_the_slab_Å": {"I10–Ni(s)": [2.69], "I11–Si(s)": [2.76, 3.06], "C13–Si(s)": [1.96], "C15–Si(s)": [1.93]}, "own_bonds_Å": {"C1–C5": 1.53, "C5–C8": 1.53, "C8–Si9": 2.05, "Si9–I10": 2.71, "Si9–I12": 2.52, "C8–C13": 1.54, "C13–C15": 1.55, "C15–C17": 1.5, "C8–C19": 1.49, "C17–C19": 1.35}, "bader_charge_e": -1.48, "bader_charges_e": {"C1": 0.02, "C5": 0.03, "C8": -0.45, "Si9": 1.1, "I10": -0.29, "I11": -0.29, "I12": -0.43, "C13": -0.58, "C15": -0.62, "C17": -0.04, "C19": -0.04}, "work_function_eV": {"clean": 5.02, "with_it": 4.83}, "d_band_centre_of_the_bonded_atoms_when_clean_eV": -1.77, "largest_move_of_a_slab_atom_Å": 0.53, "wavenumbers_cm-1": "14i 26 32 37 49 57 67 73 79 88 101 120 139 176 203 209 231 268 294 332 346 396 457 554 628 670 727 772 776 821 902 916 949 983 1018 1051 1055 1086 1102 1129 1143 1172 1189 1248 1300 1326 1369 1410 1439 1447 1533 2815 2855 2922 2929 2951 2993 3018 3091 3115", "structure_Å": "C1 0.00 0.00 4.56; H2 1.05 -0.32 4.52; H3 -0.55 -0.74 5.15; H4 -0.04 0.96 5.10; C5 -0.56 0.14 3.14; H6 0.03 0.89 2.59; H7 -0.44 -0.81 2.59; C8 -2.05 0.49 3.06; Si9 -2.28 2.28 4.03; I10 -4.24 3.75 2.87; I11 -0.18 3.82 2.21; I12 -3.26 1.91 6.32; C13 -2.62 0.86 1.68; H14 -2.60 1.95 1.49; C15 -4.09 0.37 1.72; H16 -4.70 1.19 2.16; C17 -4.06 -0.71 2.76; H18 -4.87 -1.42 2.91; C19 -2.96 -0.58 3.54; H20 -2.75 -1.19 4.42; Ni(s) -4.06 3.86 0.19; Si(s) -1.78 4.05 -0.02; Si(s) 1.88 4.13 -0.02; Si(s) -1.70 0.25 0.06; Si(s) -5.08 0.20 0.07"}}, "notes": ["cyclo[C(CH2CH3)(SiI3)CHCHCHCH]* is taken as it lands from the gas, with no full bond from its Si to the slab. A form with one may be much lower, and may be the one in which it lands on another face.", "Whatever has over nine atoms other than H is in a wider cell than the rest. Each energy is taken against its own cell's clean slab.", "Past the top further bonds part, to give cyclo[C(CH2CH3)(SiI)CHCHCHCH]* + 2 I*, so the path doesn't end at the equation's products, and any backward rate follows only from detailed balance."], "doubts": ["Some of these results are doubtful; see the notes after them."], "notes_on_the_results": {"doubts": ["The top moves distant atoms of the slab by up to 0.41 Å, so its energy may include a change of the face itself."]}, "run_times": ["a search for a fragment's poses with the learned potential PET-MAD (140 atoms): 1,689 s on 16 vCPUs (Intel Xeon).", "a search for a step's saddles with the learned potential PET-MAD (140 atoms): 2,758 s on 16 vCPUs (Intel Xeon).", "rev-vdW-DF2 search for a saddle and its ends in our DFT code, with the learned potential PET-MAD choosing the steps, 2 runs (140 atoms): 1,049 to 2,480 s each on 16 vCPUs (AMD EPYC).", "rev-vdW-DF2 relaxation of a slab in our DFT code (120 atoms): 128 s on 16 vCPUs (Intel Xeon).", "rev-vdW-DF2 single point on a slab in our DFT code, with a search for lower electronic states, 3 runs (120 to 140 atoms): 95 to 746 s each on 16 vCPUs (AMD EPYC, Intel Xeon).", "r²SCAN+rVV10 single point on a slab in our DFT code, with a search for lower electronic states, 2 runs (120 to 140 atoms): 342 to 472 s each on 16 vCPUs (AMD EPYC, Intel Xeon).", "optB88-vdW single point on a slab in our DFT code, with a search for lower electronic states, 2 runs (120 to 140 atoms): 122 to 124 s each on 16 vCPUs (AMD EPYC).", "RPBE single point on a slab in our DFT code, with a search for lower electronic states, 2 runs (120 to 140 atoms): 86 to 119 s each on 16 vCPUs (AMD EPYC, Intel Xeon).", "searches for saddles and their ends with a learned potential, and not DFT (140 atoms): 48 s on one shared H100.", "rev-vdW-DF2 force constants of an adsorbate by finite differences in our DFT code, 4 runs (140 atoms): 873 to 1,655 s each on 16 vCPUs (AMD EPYC, Intel Xeon)."]}